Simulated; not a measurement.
{"formula": "Cu2MgO4", "space_group": "Imma", "property": "magnetic ground state among collinear orders", "method": {"name": "r²SCAN", "program": "dft", "known_error": "On oxides and halides that come out as metals without a U in our tests, it told rightly whether a magnet has a net moment or is an antiferromagnet in 25 of 44, and gave moments to 32 of 38 that have no magnetic order. Its competing phases and elements may have used any of our builds. Put on one zero, their energies agreed within 0.13 meV per atom in nine of ten, but about one magnetic run in fifty ended in another state."}, "notes": ["The moments are spins alone, and a site's is that within a sphere whose radius is about 0.4 of its atom's shortest bond.", "A label such as Cu2 counts that element's sites, in the structure's order.", "Without a U, r²SCAN can turn an insulating oxide or halide with moments into a metal.", "r²SCAN can give a metal moments that are too large, or that the real one lacks, and can choose the wrong order."], "caution": "Some of these results are doubtful; see the notes after them.", "values": {"magnetic_order": "antiferromagnetic", "kind_of_order_is_decided_in_this_method": true, "net_moment_μB_per_formula_unit": 0.0, "site_moments_μB": {"Cu2": [0.71, -0.71], "O1": [0.26, -0.26], "O2": [0.09, -0.09]}, "list_of_orders": [{"order": "parallel spins (0.3 to 0.7 μB on Cu)", "energy_meV_per_magnetic_atom": 0}, {"order": "the ground state's order (spins opposed in none of the Cu2–Cu2 pairs at 3.23 Å and all at 3.98 Å)", "energy_meV_per_magnetic_atom": 0.4}, {"order": "spins opposed in none of the Cu1–Cu2 pairs at 2.91 Å, half of the Cu2–Cu2 pairs at 3.23 Å and all at 3.98 Å (0.4 to 0.6 μB on Cu)", "energy_meV_per_magnetic_atom": 16.0}, {"order": "spins opposed in all of the Cu1–Cu2 pairs at 2.91 Å, half of the Cu2–Cu2 pairs at 3.23 Å and all at 3.98 Å (0.4 to 0.7 μB on Cu)", "energy_meV_per_magnetic_atom": 30}]}, "structure": {"cell": {"a": 6.192, "b": 5.976, "c": 7.46}, "sites": [["Cu", "4c", 0.25, 0.25, 0.25], ["Cu", "4e", 0, 0.25, 0.5931], ["Mg", "4a", 0, 0, 0], ["O", "8h", 0, 0.0319, 0.2742], ["O", "8i", 0.2178, 0.25, 0.0006]], "relaxed_in": "r²SCAN", "starting_structure": "a calculated one from the Materials Project"}, "ground_state": {"method": "r²SCAN", "program": "dft", "energy_above_hull_meV_per_atom": 129}, "notes_on_the_results": {"notes": ["By their coarse meshes of k-points, the list's energies can be several meV off.", "Another structure of this formula, one from the Materials Project in space group I4_1/a, lies 117 meV per atom below the crystal.", "Spins are parallel out to 3.30 Å, and opposed in all of the Cu2–Cu2 pairs at 3.88 Å. The spins form alternating (100) layers, 3.1 Å apart.", "This is the lowest state found from 17 collinear starts. The list's distances and energies, per magnetic atom, are from rougher runs with fewer k-points, on the structure relaxed from parallel spins. With the two compared states relaxed and with the full k-points, this state lies 7.6 meV per magnetic atom below parallel spins. The list leaves out further states, from +16.2 up. The atoms that count as magnetic here are half of the Cu."]}}